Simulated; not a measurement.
{"formula": "KCd(CO3)F", "space_group": "P-6c2", "property": "electronic permittivity and Born charges", "method": {"name": "HSE06 perturbation theory, with the ions held, on the structure from r²SCAN", "program": "dft", "known_error": "In our tests of HSE06 on 19 crystals without moments, the electronic permittivity was typically 2% from the measured one, and at worst 35% too low."}, "notes": ["The indices and the reflectance, at normal incidence, hold well below the gap and above the vibrations, and the polarisability is by Clausius and Mossotti's relation. A single permittivity is a mean over directions, and the single index and the reflectance follow from the mean electronic permittivity. The principal indices are listed lowest first, and the birefringence is their spread.", "Tensors have x along a and y in the plane of a and b, and a Born tensor is that of the atom at its site's listed position, with a row for each direction of the field.", "The structure's stability wasn't tested in HSE06.", "The remaining notes are on the crystal's structure and ground state.", "The gap in r²SCAN is typically 20 to 30% too narrow, by our tests."], "caution": "The crystal's structure or ground state is in some doubt; see the notes after the results.", "structure": {"cell": {"a": 5.124, "c": 8.9}, "sites": [["K", "2a", 0, 0, 0], ["Cd", "2d", "1/3", "2/3", 0.25], ["C", "2f", "2/3", "1/3", 0.25], ["O", "6k", 0.3858, 0.1308, 0.25], ["F", "2c", "1/3", "2/3", 0]], "relaxed_in": "r²SCAN", "starting_structure": "a measured one from the Crystallography Open Database"}, "values": {"electronic_permittivity": 2.43, "refractive_index": 1.56, "principal_refractive_indices": [1.476, 1.6, 1.6], "birefringence": 0.124, "reflectance_below_the_gap": 0.048, "electronic_polarisability_Å3_per_formula_unit": 7.8, "electronic_permittivity_tensor": [[2.56, 0, 0], [0, 2.56, 0], [0, 0, 2.18]], "born_charges_e": [{"site": "K", "mean": 1.21, "tensor": [[1.17, 0, 0], [0, 1.17, 0], [0, 0, 1.3]]}, {"site": "Cd", "mean": 2.39, "tensor": [[2.42, 0.16, 0], [-0.16, 2.42, 0], [0, 0, 2.34]]}, {"site": "C", "mean": 2.11, "tensor": [[3.03, -0.51, 0], [0.51, 3.03, 0], [0, 0, 0.26]]}, {"site": "O", "mean": -1.5, "tensor": [[-1.7, -0.37, 0], [-0.65, -2.1, 0], [0, 0, -0.69]]}, {"site": "F", "mean": -1.22, "tensor": [[-0.93, 0, 0], [0, -0.93, 0], [0, 0, -1.82]]}]}, "ground_state": {"method": "r²SCAN", "program": "dft", "energy_above_hull_meV_per_atom": 0, "magnetic_order": "none"}, "notes_on_the_results": {"notes": ["The remaining notes are on the crystal's structure and ground state.", "Learned potentials relaxed some other structures of this formula and put them higher, and DFT didn't calculate them, so one may still be lower."]}, "run_times": {"this_property": ["HSE06 single point (14 atoms, 18 k-points): 10 s on 16 vCPUs (AMD EPYC).", "HSE06 DFPT permittivity and Born charges with their ground state (14 atoms, 18 k-points, further k-points of its own for the field's response): 55 s on 16 vCPUs (Intel Xeon).", "Together these used 17 vCPU-minutes."]}}